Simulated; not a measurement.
{"formula": "BaTiTeO6", "space_group": "P312", "property": "electronic permittivity and Born charges", "method": {"name": "HSE06 perturbation theory, with the ions held, on the structure from r²SCAN", "program": "dft", "known_error": "In our tests of HSE06 on 19 crystals without moments, the electronic permittivity was typically 2% from the measured one, and at worst 35% too low."}, "notes": ["The indices and the reflectance, at normal incidence, hold well below the gap and above the vibrations, and the polarisability is by Clausius and Mossotti's relation. A single permittivity is a mean over directions, and the single index and the reflectance follow from the mean electronic permittivity. The principal indices are listed lowest first, and the birefringence is their spread.", "Tensors have x along a and y in the plane of a and b, and a Born tensor is that of the atom at its site's listed position, with a row for each direction of the field.", "The structure's stability wasn't tested in HSE06.", "The values leave out spin–orbit coupling.", "The remaining notes are on the crystal's structure and ground state.", "The gap in r²SCAN is typically 20 to 30% too narrow, by our tests."], "structure": {"cell": {"a": 5.233, "c": 5.748}, "sites": [["Ba", "1a", 0, 0, 0], ["Ti", "1d", "1/3", "2/3", 0.5], ["Te", "1f", "2/3", "1/3", 0.5], ["O", "6l", 0.3937, 0.0057, 0.6904]], "relaxed_in": "r²SCAN", "starting_structure": "a calculated one, made by putting other elements into a structure from the Materials Project or the Crystallography Open Database and relaxing it with the learned potential PET-OMat"}, "values": {"electronic_permittivity": 3.5, "refractive_index": 1.87, "principal_refractive_indices": [1.719, 1.942, 1.942], "birefringence": 0.223, "reflectance_below_the_gap": 0.092, "electronic_polarisability_Å3_per_formula_unit": 14.8, "electronic_permittivity_tensor": [[3.77, 0, 0], [0, 3.77, 0], [0, 0, 2.96]], "born_charges_e": [{"site": "Ba", "mean": 2.87, "tensor": [[2.53, 0, 0], [0, 2.53, 0], [0, 0, 3.57]]}, {"site": "Ti", "mean": 4.68, "tensor": [[5.58, 0, 0], [0, 5.58, 0], [0, 0, 2.88]]}, {"site": "Te", "mean": 4.9, "tensor": [[5.89, 0, 0], [0, 5.89, 0], [0, 0, 2.92]]}, {"site": "O", "mean": -2.08, "tensor": [[-1.6, 0.26, 0.48], [0.19, -3.06, -0.29], [0.5, -0.16, -1.56]]}]}, "ground_state": {"method": "r²SCAN", "program": "dft", "energy_above_hull_meV_per_atom": 0, "magnetic_order": "none"}, "run_times": {"this_property": ["HSE06 single point (9 atoms, 48 k-points): 11 s on 16 vCPUs (AMD EPYC).", "HSE06 DFPT permittivity and Born charges with their ground state (9 atoms, 48 k-points, further k-points of its own for the field's response): 31 s on 16 vCPUs (AMD EPYC).", "Together these used 11 vCPU-minutes."]}}